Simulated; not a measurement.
{"molecule": "Mo(CO)4(OH2)", "what": "How aquatetracarbonylmolybdenum ionises, takes up an electron and breaks into ions, in the gas", "formula": "C4H2MoO5", "ligands": {"CO": "carbonyl", "OH2": "aqua"}, "about": "Each species is calculated as one molecule in vacuum, in its lowest form found. Molecules are chosen to fill series, and some have never been made.", "series": ["The ions of M(CO)4(OH2), in the gas", "The ions of Mo(CO)4L (L neutral), in the gas", "Ions by the loss of CO from M(CO)4(OH2), in the gas", "Ions by the loss of CO from Mo(CO)4L (L neutral), in the gas", "Ions by the loss of OH2 from M(CO)4(OH2), in the gas", "Ions by the loss of L from Mo(CO)4L (L neutral), in the gas"], "method": {"program": "PySCF 2.15.1, with density fitting. Our own code converges most of its orbitals, by direct minimisation, moves the atoms, and does some of its sums in a faster order.", "structures": "Relaxed in ωB97X-D3(BJ) and def2-TZVP (def2-SVP on C and H past 12 atoms), with core potentials beyond Kr, and with diffuse s and p functions for an anion. Differences of its forces gave the harmonic vibrations. Hirshfeld's charges and spins rest on spherical, spin-restricted Hartree–Fock atoms in their ground configurations, with fractional fillings.", "search": "A neutral's shapes, conformers and spins were searched with the learned potential OrbMol-v2, and then with DFT. Each ion was relaxed in its likely spins, first in def2-SVP, from the neutral's structure, from forms that the potential proposed and, with up to 8 atoms, from stretched and bent ones. It's the lowest form that any start reached, even if its bonds changed. Other isomers weren't searched for, and may lie lower. For Mo(CO)4(OH2)⁻, a low form with other bonds that the search had passed over was then tried in ωB97M-V. Whatever its spin, such a further form is given only if, with the shared terms, it's over 0.05 eV below the first in ωB97M-V, and below it in another functional too.", "energies": "Differences of single points on those structures, with all electrons and scalar relativity (X2C), in x2c-TZVPPall with diffuse s, p and d functions (on H, x2c-TZVPall with a diffuse s). Each electronic state is the lowest found in ωB97X-D3(BJ), and the other methods start from it. Open shells are unrestricted, and so is a singlet where that was found to lower it. The main method is ωB97M-V, whose VV10 term is added after convergence, and B2GP-PLYP is a double hybrid. Each species has the spin that is lowest in ωB97M-V, unless all three other functionals put another lower. PBE0, and r²SCAN more so, tend to spread a hole or an extra electron too widely, which makes such ions too stable. An anion counts only if it holds its electron, in ωB97M-V and at its own structure, since the energy of one that doesn't depends on the basis.", "shared_terms": "Every method's value includes the same spin–orbit shift, from two-component X2C with Boettger's screening, in a split-valence basis, with 30% exact and 70% non-collinear Slater exchange, whose spin part is scaled where a transition metal's spin would otherwise change. In tests that scaling itself lowered a state by up to 0.14 eV (2% of an ionisation energy), and which states had it isn't recorded. The shift can also miss much of a degenerate level's lowering, which matters most in small radicals of heavy metals. Adiabatic values and thresholds are for 0 K, with the same unscaled zero-point energies. Vertical ones have none. An affinity is positive where the anion lies below the neutral.", "neutrals_whose_search_was_refined_in_PBE0-D3(BJ)_in_dft": ["Mo(CO)4(OH2)", "CO", "Mo(CO)4", "H2O"]}, "checks_against_measurements": ["On 24 measured vertical ionisation energies of transition metals' compounds (d⁰ and d¹⁰ halides and oxides, metallocenes and two carbonyls), ωB97M-V is off by a mean of 0.22 eV (2.3%), which passes the limit of 5% that was set beforehand, as do its trends. It had no case like this one, so this counts as unchecked.", "On 23 measured adiabatic ionisation energies of transition metals' compounds (small oxides, carbonyls, Cp compounds and three monofluorides), ωB97M-V is off by a mean of 0.22 eV (2.9%), which passes the limit of 5% that was set beforehand, as do its trends. It had no case like this one, so this counts as unchecked.", "On 36 measured adiabatic electron affinities of transition metals' compounds (mostly oxides and carbonyls, with only two halides), ωB97M-V is off by a mean of 0.20 eV (9.8%), which passes the limit of 12% that was set beforehand, as do its trends. It had no case like this one, so this counts as unchecked.", "On 14 measured vertical detachment energies (two thirds of them of metal halides' closed-shell anions), ωB97M-V is off by a mean of 0.13 eV (2.7%), but that is too few to judge. It gave no value for 1 more. Its mean signed error is -2.0%, and its largest is 0.22 eV. Its differences between related molecules are 17% off, and 5 of the 5 that are clearly not zero have the right sign. The other methods' mean errors are PBE0-D3(BJ) 11.1% on 14, r²SCAN-D4 15.0% on 14, B2GP-PLYP-D3(BJ) 5.4% on 14, CCSD(T) 1.2% on 14.", "On 16 measured thresholds of dissociative ionisation (of halomethanes, three hydrides and three carbonyls), ωB97M-V is off by a mean of 0.25 eV (2.1%), which passes the limit of 3% that was set beforehand, as do its trends. It had no case like this one, so this counts as unchecked.", "Vertical affinities and the other thresholds have no check of their own."], "check_of_the_search": "120 of these molecules, of up to 25 atoms, were drawn at random and calculated again from other starts, with twice the search. Of 63 main-group ones, 59 kept their ionisation energies and adiabatic affinity within 0.05 eV (about 0.5% of an ionisation energy), and in 1 a value changed by over 0.2 eV or only one search found the ion. Of 57 with a transition metal, 54 kept their ionisation energies and adiabatic affinity within 0.05 eV (about 0.5% of an ionisation energy), and in none a value changed by over 0.2 eV or only one search found the ion.", "check_in_a_second_code": "Psi4 1.11 repeated ωB97M-V's single points for 56 small molecules drawn at random, from its own first guess and with no search for the electronic state. Of 99 adiabatic ionisation energies and affinities, 88 agree within 0.02 eV (about 0.2% of an ionisation energy, or 1% of an affinity), and 9 differ by over 0.1 eV. In 8 of those Psi4's total energies are the higher, as they would be if it stopped in a higher state. The median difference is 0.3 meV. ", "doubts": ["Some of these results are doubtful; see the notes after them."], "ionisation": {"vertical_ionisation_energy": {"eV": {"ωB97M-V": 7.52, "PBE0-D3(BJ)": 7.78, "r²SCAN-D4": 7.87, "B2GP-PLYP-D3(BJ)": 7.92}, "agreement": "They agree on its sign, and span 0.40 eV (5% of ωB97M-V's).", "of_which_eV": {"spin–orbit": -0.01}}, "adiabatic_ionisation_energy": {"eV": {"ωB97M-V": 7.11, "PBE0-D3(BJ)": 7.49, "r²SCAN-D4": 7.65, "B2GP-PLYP-D3(BJ)": 7.66}, "agreement": "They agree on its sign, and span 0.55 eV (8% of ωB97M-V's).", "of_which_eV": {"zero-point": -0.01, "spin–orbit": 0.0}}, "the_ion's_relaxation_from_the_neutral's_structure_in_ωB97M-V_eV": -0.4, "the_orbital_that_is_emptied_in_ωB97M-V": {"percent_on": {"Mo 4d": 63, "O 2p": 21, "C 2p": 12}, "rms_radius_Å": 1.7, "without_that_electron_it_is_a": "doublet"}}, "attachment": {"vertical_electron_affinity": {"eV": {"ωB97M-V": 0.67, "PBE0-D3(BJ)": 0.88, "r²SCAN-D4": 0.95, "B2GP-PLYP-D3(BJ)": 0.76}, "agreement": "They agree on its sign, and span 0.28 eV (42% of ωB97M-V's).", "of_which_eV": {"spin–orbit": 0.0}}, "adiabatic_electron_affinity": {"eV": {"ωB97M-V": 1.02, "PBE0-D3(BJ)": 1.22, "r²SCAN-D4": 1.36, "B2GP-PLYP-D3(BJ)": 1.15}, "agreement": "They agree on its sign, and span 0.34 eV (33% of ωB97M-V's).", "of_which_eV": {"zero-point": 0.06, "spin–orbit": 0.0}}, "anion's_vertical_detachment_energy": {"eV": {"ωB97M-V": 1.48, "PBE0-D3(BJ)": 1.64, "r²SCAN-D4": 1.68, "B2GP-PLYP-D3(BJ)": 1.58}, "agreement": "They agree on its sign, and span 0.20 eV (14% of ωB97M-V's).", "of_which_eV": {"spin–orbit": 0.0}}, "the_ion's_relaxation_from_the_neutral's_structure_in_ωB97M-V_eV": -0.3, "the_extra_electron's_orbital_in_the_relaxed_anion_in_ωB97M-V": {"percent_on": {"C 2p": 42, "Mo 4d": 24, "O 2p": 17, "C 2s": 4, "beyond the free atoms' filled and partly filled shells": 8}, "rms_radius_Å": 2.2, "without_that_electron_it_is_a": "singlet"}}, "breaking": {"a_threshold_is": "The least energy that an electron has to bring, for two parts at rest in their lowest forms. An ion can appear later than that, since no barrier or rate of breaking is calculated, and attachment happens only at the molecule's resonances, which aren't calculated either. A negative threshold means that the step gives out energy. To break a bond into neutrals or an ion pair, an electron usually has to excite the molecule first, which can take several eV more than the energy given. Only the breaks that are listed were calculated, and another, such as one within a ligand or the loss of H2 or HX, may need less.", "breaks": [{"parts": [{"species": "Mo(CO)3(OH2)", "name": "aquatricarbonylmolybdenum", "spins": {"Mo(CO)3(OH2)": "singlet", "Mo(CO)3(OH2)⁺": "doublet", "Mo(CO)3(OH2)⁻": "doublet"}, "in_ωB97M-V_eV": {"adiabatic ionisation energy": 7.01, "adiabatic electron affinity": 0.75}}, {"species": "CO", "name": "carbon monoxide", "spins": {"CO": "singlet", "CO⁺": "doublet"}, "in_ωB97M-V_eV": {"adiabatic ionisation energy": 14.21}, "notes": ["No form of CO⁻ was found that holds its electron and lies less than 1 eV above CO, in ωB97X-D3(BJ) and without zero-point energy."]}], "thresholds": [{"bond dissociation energy at 0 K": "Mo(CO)4(OH2) → Mo(CO)3(OH2) + CO", "eV": {"ωB97M-V": 1.43, "PBE0-D3(BJ)": 1.65, "r²SCAN-D4": 1.71, "B2GP-PLYP-D3(BJ)": 1.6}, "agreement": "They agree on its sign, and span 0.28 eV (20% of ωB97M-V's).", "of_which_eV": {"zero-point": -0.09, "spin–orbit": 0.0}}, {"dissociative ionisation": "e⁻ + Mo(CO)4(OH2) → Mo(CO)3(OH2)⁺ + CO + 2 e⁻", "eV": {"ωB97M-V": 8.45, "PBE0-D3(BJ)": 9.02, "r²SCAN-D4": 9.2, "B2GP-PLYP-D3(BJ)": 9.15}, "agreement": "They agree on its sign, and span 0.75 eV (9% of ωB97M-V's).", "of_which_eV": {"zero-point": -0.11, "spin–orbit": 0.0}, "dissociation_energy_of_Mo(CO)4(OH2)⁺_into_these_in_ωB97M-V_eV": 1.34}, {"dissociative ionisation": "e⁻ + Mo(CO)4(OH2) → Mo(CO)3(OH2) + CO⁺ + 2 e⁻", "eV": {"ωB97M-V": 15.65, "PBE0-D3(BJ)": 15.62, "r²SCAN-D4": 15.54, "B2GP-PLYP-D3(BJ)": 15.63}, "agreement": "They agree on its sign, and span 0.11 eV (1% of ωB97M-V's).", "of_which_eV": {"zero-point": -0.09, "spin–orbit": 0.0}, "dissociation_energy_of_Mo(CO)4(OH2)⁺_into_these_in_ωB97M-V_eV": 8.54}, {"dissociative attachment": "e⁻ + Mo(CO)4(OH2) → Mo(CO)3(OH2)⁻ + CO", "eV": {"ωB97M-V": 0.68, "PBE0-D3(BJ)": 0.67, "r²SCAN-D4": 0.65, "B2GP-PLYP-D3(BJ)": 0.63}, "agreement": "They agree on its sign, and span 0.05 eV (7% of ωB97M-V's).", "of_which_eV": {"zero-point": -0.14, "spin–orbit": 0.0}, "dissociation_energy_of_Mo(CO)4(OH2)⁻_into_these_in_ωB97M-V_eV": 1.7}, {"ion pair": "e⁻ + Mo(CO)4(OH2) → Mo(CO)3(OH2)⁻ + CO⁺ + e⁻", "eV": {"ωB97M-V": 14.89, "PBE0-D3(BJ)": 14.65, "r²SCAN-D4": 14.49, "B2GP-PLYP-D3(BJ)": 14.66}, "agreement": "They agree on its sign, and span 0.40 eV (3% of ωB97M-V's).", "of_which_eV": {"zero-point": -0.13, "spin–orbit": 0.0}}]}, {"parts": [{"species": "Mo(CO)4", "name": "tetracarbonylmolybdenum", "spins": {"Mo(CO)4": "singlet"}, "notes": ["Its ions weren't calculated here."]}, {"species": "H2O", "name": "water", "spins": {"H2O": "singlet", "H2O⁺": "doublet"}, "in_ωB97M-V_eV": {"adiabatic ionisation energy": 12.48}, "notes": ["No form of H2O⁻ was found that holds its electron and lies less than 1 eV above H2O, in ωB97X-D3(BJ) and without zero-point energy."]}], "thresholds": [{"bond dissociation energy at 0 K": "Mo(CO)4(OH2) → Mo(CO)4 + H2O", "eV": {"ωB97M-V": 0.89, "PBE0-D3(BJ)": 0.9, "r²SCAN-D4": 0.95, "B2GP-PLYP-D3(BJ)": 0.98}, "agreement": "They agree on its sign, and span 0.09 eV (10% of ωB97M-V's).", "of_which_eV": {"zero-point": -0.1, "spin–orbit": 0.0}}, {"dissociative ionisation": "e⁻ + Mo(CO)4(OH2) → Mo(CO)4 + H2O⁺ + 2 e⁻", "eV": {"ωB97M-V": 13.37, "PBE0-D3(BJ)": 13.31, "r²SCAN-D4": 13.3, "B2GP-PLYP-D3(BJ)": 13.46}, "agreement": "They agree on its sign, and span 0.16 eV (1% of ωB97M-V's).", "of_which_eV": {"zero-point": -0.18, "spin–orbit": 0.0}, "dissociation_energy_of_Mo(CO)4(OH2)⁺_into_these_in_ωB97M-V_eV": 6.26}]}], "notes": ["Some or all of the channels that give an ion of Mo(CO)4 are missing here, and they may need much less than those given."]}, "structures": [{"species": "Mo(CO)4(OH2)", "spin": "singlet", "in_ωB97X-D3(BJ)": {"parts": [{"part": "Mo", "count": 1, "Hirshfeld_charge_e": 0.3}, {"part": "CO", "count": 1, "distances_Å": {"Mo–C": 1.945}, "Hirshfeld_charge_e": -0.16}, {"part": "CO", "count": 1, "distances_Å": {"Mo–C": 1.917}, "Hirshfeld_charge_e": -0.18}, {"part": "CO", "count": 2, "distances_Å": {"Mo–C": 2.04}, "Hirshfeld_charge_e": -0.1}, {"part": "OH2", "count": 1, "distances_Å": {"Mo–O": 2.297}, "Hirshfeld_charge_e": 0.23}], "angles_degrees": {"C–Mo–C": [86, 87, 170], "C–Mo–O": [94, 112, 162]}, "zero_point_energy_eV": 1.598, "atoms_Å": "Mo 0.000 0.000 0.000; C -0.712 1.809 -0.035; O -1.132 2.880 -0.058; C 0.522 0.303 -1.819; O 0.837 0.483 -2.915; C -1.805 -0.588 -0.745; O -2.804 -0.804 -1.255; C 1.781 0.846 0.523; O 2.753 1.415 0.711; O 0.591 -2.102 0.712; H 0.163 -2.858 0.298; H 1.527 -2.308 0.788"}}, {"species": "Mo(CO)4(OH2)⁺", "spin": "doublet", "⟨S²⟩_in_ωB97M-V": 0.75, "spins_relaxed": ["doublet", "quartet"], "starts_relaxed": {"by the learned potential": 44, "by DFT": 5}, "in_ωB97X-D3(BJ)": {"parts": [{"part": "Mo", "count": 1, "Hirshfeld_charge_e": 0.48, "Hirshfeld_spin": 0.7}, {"part": "CO", "count": 1, "distances_Å": {"Mo–C": 2.04}, "Hirshfeld_charge_e": 0.07, "Hirshfeld_spin": 0.13}, {"part": "CO", "count": 1, "distances_Å": {"Mo–C": 2.004}, "Hirshfeld_charge_e": 0.07, "Hirshfeld_spin": 0.15}, {"part": "CO", "count": 2, "distances_Å": {"Mo–C": 2.074}, "Hirshfeld_charge_e": 0.04, "Hirshfeld_spin": 0.0}, {"part": "OH2", "count": 1, "distances_Å": {"Mo–O": 2.197}, "Hirshfeld_charge_e": 0.3, "Hirshfeld_spin": 0.02}], "angles_degrees": {"C–Mo–C": [86, 89, 90, 179], "C–Mo–O": [91, 113, 161]}, "zero_point_energy_eV": 1.586, "atoms_Å": "Mo 0.000 0.000 0.000; C -0.769 1.890 0.029; O -1.194 2.935 0.049; C 0.505 0.385 -1.901; O 0.791 0.597 -2.974; C -1.833 -0.718 -0.652; O -2.831 -1.067 -1.048; C 1.826 0.756 0.634; O 2.814 1.209 0.938; O 0.577 -2.014 0.662; H 0.061 -2.819 0.534; H 1.436 -2.265 1.020"}}, {"species": "Mo(CO)4(OH2)⁻", "spin": "doublet", "⟨S²⟩_in_ωB97M-V": 0.77, "spins_relaxed": ["doublet", "quartet"], "starts_relaxed": {"by the learned potential": 48, "by DFT": 5}, "in_ωB97X-D3(BJ)": {"parts": [{"part": "Mo", "count": 1, "Hirshfeld_charge_e": 0.1, "Hirshfeld_spin": 0.38}, {"part": "CO", "count": 1, "distances_Å": {"Mo–C": 1.925}, "Hirshfeld_charge_e": -0.28, "Hirshfeld_spin": 0.05}, {"part": "CO", "count": 1, "distances_Å": {"Mo–C": 1.917}, "Hirshfeld_charge_e": -0.34, "Hirshfeld_spin": -0.01}, {"part": "CO", "count": 2, "distances_Å": {"Mo–C": 2.024}, "Hirshfeld_charge_e": -0.3, "Hirshfeld_spin": 0.28}, {"part": "OH2", "count": 1, "distances_Å": {"Mo–O": 2.465}, "Hirshfeld_charge_e": 0.12, "Hirshfeld_spin": 0.02}], "angles_degrees": {"C–Mo–C": [86, 89, 97, 165], "C–Mo–O": [91, 94, 180]}, "zero_point_energy_eV": 1.537, "atoms_Å": "Mo 0.000 0.000 0.000; C -0.603 1.795 -0.342; O -0.953 2.880 -0.585; C 0.632 0.004 -1.810; O 0.989 0.080 -2.922; C -1.873 -0.665 -0.380; O -2.958 -1.001 -0.632; C 1.666 0.762 0.859; O 2.620 1.245 1.318; O 0.773 -2.297 0.449; H 0.308 -2.573 -0.351; H 1.647 -2.030 0.139"}}], "notes_on_the_results": {"doubts": ["ωB97M-V lies 0.57 eV outside the other functionals' range for e⁻ + Mo(CO)4(OH2) → Mo(CO)3(OH2)⁺ + CO + 2 e⁻ (and over 0.3 eV for the adiabatic ionisation energy), so the main value is unsure. In smaller compounds of transition metals where it did so, CCSD(T) usually lay towards the others.", "In B2GP-PLYP-D3(BJ), Mo(CO)4(OH2)⁻ at the neutral's structure slid away from the electronic state that it started in."]}, "run_times": ["ωB97X-D3(BJ) relaxations of a neutral species, with its vibrations, and its single points in four functionals and with spin–orbit coupling, and its ions at that structure, its Hartree–Fock orbitals and its dipole in small fields, in PySCF, 2 runs (10 to 12 atoms): 984 to 2,132 s each on 8 vCPUs (AMD EPYC).", "search over the ions' shapes, conformers and spins, with the learned potential OrbMol-v2, 3 runs (3 to 12 atoms): 15 to 108 s each on 4 vCPUs (AMD EPYC).", "ωB97X-D3(BJ) relaxations of a cation, with its vibrations, and its single points in four functionals and with spin–orbit coupling, in PySCF, 2 runs (10 to 12 atoms): 1,131 to 4,391 s each on 8 vCPUs (AMD EPYC).", "ωB97X-D3(BJ) relaxations of an anion, with its vibrations, and its single points in four functionals and with spin–orbit coupling, in PySCF, 2 runs (10 to 12 atoms): 1,747 to 6,491 s each on 8 vCPUs (AMD EPYC).", "ωB97X-D3(BJ) relaxations of an anion, with a single point in ωB97M-V, in PySCF (12 atoms): 533 s on 8 vCPUs (Intel Xeon).", "search over shapes, conformers and spins, with the learned potential OrbMol-v2 (10 atoms): 43 s on 4 vCPUs (AMD EPYC).", "ωB97X-D3(BJ) relaxations of a neutral species, with its vibrations, and its single points in four functionals and with spin–orbit coupling, and its ions at that structure, its Hartree–Fock orbitals and its dipole in small fields, in PySCF, 2 runs (2 to 3 atoms): 21 to 22 s each on 4 vCPUs (AMD EPYC).", "ωB97X-D3(BJ) relaxations of a cation, with its vibrations, and its single points in four functionals and with spin–orbit coupling, in PySCF, 2 runs (2 to 3 atoms): 21 to 26 s each on 4 vCPUs (AMD EPYC).", "ωB97X-D3(BJ) relaxations of an anion, in PySCF, 2 runs (2 to 3 atoms): 13 to 14 s each on 4 vCPUs (AMD EPYC).", "ωB97X-D3(BJ) relaxations of a neutral species, with its vibrations, and its single points in four functionals and with spin–orbit coupling, in PySCF (9 atoms): 640 s on 8 vCPUs (AMD EPYC)."]}